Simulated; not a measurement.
{"formula": "LiHg2GaCl4", "space_group": "Fddd", "property": "Bader charges", "method": {"name": "r²SCAN+rVV10, with Bader's analysis of the density", "program": "our DFT code", "known_error": "In our tests on over 100 crystals, our DFT code's and VASP's mean charges of an element differed by 0.01 e in the median, and by about 0.3 e at most, in perchlorates, where our DFT code's match a calculation with all the electrons."}, "notes": ["A Bader charge is not an oxidation state: in a salt it's usually smaller, and in an alloy it also counts how the atoms share the space.", "Our own script averages the atoms' charges, and gives any maximum of the density on a bond between two like atoms of a non-metal or metalloid to those atoms.", "The values leave out spin–orbit coupling.", "The remaining notes are on the crystal's structure and ground state.", "The gap of a halide in r²SCAN+rVV10 is typically 25 to 35% too narrow, by our tests."], "caution": "The crystal's structure or ground state is in some doubt; see the notes after the results.", "structure": {"origin_choice": 2, "cell": {"a": 6.221, "b": 11.563, "c": 25.459}, "sites": [["Li", "8a", 0.125, 0.125, 0.125], ["Hg", "16g", 0.125, 0.125, 0.286], ["Ga", "8b", 0.125, 0.125, 0.625], ["Cl", "32h", 0.0995, 0.2753, 0.8266]], "relaxed_in": "r²SCAN+rVV10", "starting_structure": "a calculated one from the Alexandria database"}, "values": {"mean_charges_e": {"Li": 0.91, "Hg": 0.02, "Ga": 1.64, "Cl": -0.65}, "mean_basin_volumes_Å3": {"Li": 3.8, "Hg": 41.4, "Ga": 10.6, "Cl": 32.4}}, "ground_state": {"method": "r²SCAN+rVV10", "program": "our DFT code", "energy_above_hull_meV_per_atom": 125, "magnetic_order": "none"}, "notes_on_the_results": {"notes": ["The remaining notes are on the crystal's structure and ground state.", "The crystal's relaxation moved far from the starting structure.", "The crystal's strongest bonds, judged by their lengths, formed chains before its relaxation, and now form a three-dimensional network."]}, "run_times": {"this_property": ["Our DFT code, r²SCAN+rVV10 single point with Bader charges (16 atoms, 96 k-points): 21 s on 16 vCPUs (Intel Xeon)."]}}